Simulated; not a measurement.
{"formula": "Ba4Sr3", "space_group": "I4/mmm", "property": "magnetic moments under pressure", "method": {"name": "r²SCAN, from cells of slightly less and more volume with the shape and atoms relaxed, at 0 K", "program": "dft", "known_error": "In our tests of r²SCAN on three strongly magnetic metals, the net moment's fall with pressure was within 12% of the measured one in two of them, but three times too small in YFe₂, and in 29 crystals whose d ln m/d ln V was 1 or more, another meta-GGA found no magnetic order in half, and typically differed by a factor of two in the rest."}, "caution": "Some of these results are doubtful; see the notes after them.", "structure": {"cell": {"a": 4.99, "c": 35.318}, "sites": [["Ba", "4e", 0, 0, 0.2885], ["Ba", "4e", 0, 0, 0.4296], ["Sr", "2a", 0, 0, 0], ["Sr", "4e", 0, 0, 0.141]], "relaxed_in": "r²SCAN", "starting_structure": "a calculated one from the Alexandria database"}, "values": {"log_moment_slope_with_log_volume": -0.04, "hydrostatic_bulk_modulus_GPa": 10.1}, "ground_state": {"method": "r²SCAN", "program": "dft", "energy_above_hull_meV_per_atom": 0, "magnetic_order": "ferromagnetic"}, "notes_on_the_results": {"notes": ["Those differ slightly, which adds to the error of any difference between the runs, and can by itself fail a check.", "With 2% less and more volume (steps of 0.02 in ln V), and the shape and atoms relaxed, in the same magnetic order, the pressure changes by +0.21 and −0.20 GPa, which is a bulk modulus of 10.1 GPa. Each 1% of volume changes a by 0.37% and c by 0.27%.", "The integral of the spin density's size, which is 0.55 μB per atom, changes by +0.13% when squeezed and by −0.05% when stretched, so d ln m/d ln V is −0.04. The net moment changes by +0.006 and −0.006 μB per formula unit.", "Its elastic constants didn't settle whether the structure is mechanically stable, and these results are for it with its symmetry kept.", "The remaining notes are on the crystal's structure and ground state.", "DFT often gives a metal weak moments that the real one lacks, so this one's may not be real."]}, "run_times": {"this_property": ["r²SCAN relaxation in a fixed cell, 5 runs (7 atoms, 200 k-points, spin-polarised): from 19 s (1 step) to 99 s (4 steps) on 16 vCPUs (AMD EPYC), summing to 5.3 min.", "r²SCAN relaxation in a fixed cell, 3 runs (7 atoms, 200 k-points, spin-polarised, 1 step): 2.1 to 2.5 min each on 16 vCPUs (AMD EPYC), summing to 7.0 min.", "Together these used 3.3 vCPU-hours."]}}